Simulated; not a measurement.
{"formula": "MgPtGa", "space_group": "P6_3/mmc", "property": "plasma frequency and Fermi velocity", "method": {"name": "r²SCAN", "program": "The DFT code and BoltzTraP2 26.3.1", "known_error": "In our tests on 28 metals, its plasma frequencies missed the measured ones by 13% in the median and were mostly too high, most of all in the magnets Fe and FeSn, at 1.7 and 2.6 times the measured."}, "notes": ["BoltzTraP2 interpolated the bands from 162 irreducible k-points. The sums over the Fermi surface are at 300 K, without spin–orbit coupling. The plasma frequency is Drude's, unscreened. All electrons are taken to have one mean free path λ, which isn't calculated. Correlations that make electrons heavier are left out."], "caution": "The crystal's structure or ground state is in some doubt; see the notes after the results.", "structure": {"cell": {"a": 4.37, "c": 5.873}, "sites": [["Mg", "2a", 0, 0, 0], ["Pt", "2c", "1/3", "2/3", 0.25], ["Ga", "2d", "1/3", "2/3", 0.75]], "relaxed_in": "r²SCAN", "starting_structure": "a calculated one from the Alexandria database"}, "values": {"plasma_frequency_eV": 7.21, "rms_fermi_velocity_1e5_m_per_s": 10.4, "resistivity_times_mean_free_path_1e-16_ohm_m2": 10.2, "lowest_plasma_frequency_eV": 6.48, "highest_plasma_frequency_eV": 7.54, "resistivity_times_mean_free_path_along_best_axis_1e-16_ohm_m2": 9.35, "resistivity_times_mean_free_path_along_worst_axis_1e-16_ohm_m2": 12.4}, "ground_state": {"method": "r²SCAN", "program": "dft", "energy_above_hull_meV_per_atom": 54, "magnetic_order": "none"}, "notes_on_the_results": {"notes": ["The plasma frequency is 7.54 eV in the ab plane and 6.48 along c, with a root mean square of 7.21. On their own k-mesh, these sums have 0.29 states per eV and atom at the Fermi level.", "The resistivity times λ is 9.35 × 10⁻¹⁶ Ω m² in the ab plane and 12.4 along c, with a harmonic mean of 10.2.", "The remaining notes are on the crystal's structure and ground state.", "The crystal lies 54 meV per atom above another structure of this formula, one built by analogy with a form of CaPtGa, in space group Pnma."]}, "run_times": {"this_property": ["r²SCAN single point with band energies, 3 runs (6 atoms, 567 k-points): from 7 s (bands at 162 k-points) to 46 s (bands at 320 k-points) on 4 vCPUs, summing to 63 s.", "BoltzTraP2, band interpolation and Boltzmann transport, 2 runs (6 atoms, 5 bands): 7 s (80 irreducible k-points) and 9 s (162 irreducible k-points) on 4 vCPUs (AMD EPYC).", "Together these used 5.3 vCPU-minutes."]}}